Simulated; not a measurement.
{"series": "dissociative adsorption, as the site's atoms change (reaction: NH₃(g) → NH₂* + H*; crystal: Si; face: (001)-2×1; cover of the other sites: H; site: the two atoms of one dimer)", "what_changes": "the site's atoms", "about": "These values are gathered from the members' own records, and the series may have further members that aren't given here. A pair of members is compared in the methods that have both. The methods disagree on it if two put it in opposite orders, each by more than any stated margin, and it's otherwise too close to tell if one is within that margin. Signs are counted likewise. A percentage is null where the mean size is within the margin. Agreement between methods doesn't show that they're right.", "quantities": [{"quantity": "the barrier from the lowest earlier minimum on the surface to the saddle, in eV", "methods_and_checks": ["Plane-wave PAW DFT on slabs in the DFT code, with no zero-point terms. A learned potential proposed the structures, r²SCAN+rVV10 converged them, and any other method is a single point on those. This sort of step missed our check against measurements. Against 3 measured activation energies of hydrides' and HCl's sticking on Si(001) and Ge(001), with zero-point terms added and the lowest of our mechanisms for each, r²SCAN+rVV10 was off by 0.33 eV on average (98% of their mean size), and too low in each. On the same structures the error was 0.26 eV (77%) in HSE06-D3(BJ), 0.21 eV (62%) in rev-vdW-DF2, 0.19 eV (57%) in RPBE. An apparent activation energy of sticking is only a rough measure of the saddle's energy from the gas. RPBE has no dispersion term, so can put a state that dispersion binds, as it does a large adsorbed molecule, far too high. The methods' agreement is therefore also counted without it. A value “on a cluster” is a hybrid's on the slab, corrected to the named method on a cluster that is cut from it, and so isn't independent of that hybrid's."], "members": [{"member": "at the two atoms of one dimer (bare Ge and bare Ge)", "r²SCAN+rVV10": 1.19, "CCSD(T) on a cluster": 1.31, "HSE06-D3(BJ)": 1.31, "rev-vdW-DF2": 1.22, "RPBE": 1.28, "ωB97M-V": 1.41}, {"member": "at the two atoms of one dimer (bare Si and bare Ge)", "r²SCAN+rVV10": 0.97, "CCSD(T) on a cluster": 1.12, "HSE06-D3(BJ)": 1.09, "rev-vdW-DF2": 0.98, "RPBE": 1.02, "ωB97M-V": 1.19}, {"member": "at the two atoms of one dimer (bare Si and bare Si)", "r²SCAN+rVV10": 0.79, "CCSD(T) on a cluster": 0.99, "HSE06-D3(BJ)": 0.9, "rev-vdW-DF2": 0.77, "RPBE": 0.79, "ωB97M-V on a cluster": 1.03}], "agreement": {"margin": 0.03, "all methods but CCSD(T) on a cluster and RPBE and ωB97M-V on a cluster": {"on_each_member's_sign": {"agree": 3, "disagree": 0}, "on_each_pair's_order": {"agree": 3, "disagree": 0}}, "all methods": {"on_each_member's_sign": {"agree": 3, "disagree": 0}, "on_each_pair's_order": {"agree": 3, "disagree": 0}}, "HSE06-D3(BJ) against r²SCAN+rVV10": {"on_each_member's_sign": {"agree": 3, "disagree": 0}, "on_each_pair's_order": {"agree": 3, "disagree": 0}, "mean_difference": 0.117, "mean_absolute_difference_as_percent_of_the_mean_size": 11.9, "mean_absolute_difference_in_changes_between_members_as_percent_of_their_mean_size": 2.5}, "rev-vdW-DF2 against r²SCAN+rVV10": {"on_each_member's_sign": {"agree": 3, "disagree": 0}, "on_each_pair's_order": {"agree": 3, "disagree": 0}, "mean_difference": 0.00667, "mean_absolute_difference_as_percent_of_the_mean_size": 2.0, "mean_absolute_difference_in_changes_between_members_as_percent_of_their_mean_size": 12.5}, "ωB97M-V against r²SCAN+rVV10": {"on_each_member's_sign": {"agree": 2, "disagree": 0}, "on_each_pair's_order": {"agree": 1, "disagree": 0}, "mean_difference": 0.22, "mean_absolute_difference_as_percent_of_the_mean_size": 20.4, "mean_absolute_difference_in_changes_between_members_as_percent_of_their_mean_size": 0.0}, "CCSD(T) on a cluster against r²SCAN+rVV10": {"on_each_member's_sign": {"agree": 3, "disagree": 0}, "on_each_pair's_order": {"agree": 3, "disagree": 0}, "mean_difference": 0.157, "mean_absolute_difference_as_percent_of_the_mean_size": 15.9, "mean_absolute_difference_in_changes_between_members_as_percent_of_their_mean_size": 20.0}, "RPBE against r²SCAN+rVV10": {"on_each_member's_sign": {"agree": 3, "disagree": 0}, "on_each_pair's_order": {"agree": 3, "disagree": 0}, "mean_difference": 0.0467, "mean_absolute_difference_as_percent_of_the_mean_size": 4.7, "mean_absolute_difference_in_changes_between_members_as_percent_of_their_mean_size": 22.5}}}, {"quantity": "the largest rise on the whole way from the reactants to the products, any desorption included, in eV", "methods_and_checks": ["Plane-wave PAW DFT on slabs in the DFT code, with no zero-point terms. A learned potential proposed the structures, r²SCAN+rVV10 converged them, and any other method is a single point on those. This sort of step missed our check against measurements. Against 3 measured activation energies of hydrides' and HCl's sticking on Si(001) and Ge(001), with zero-point terms added and the lowest of our mechanisms for each, r²SCAN+rVV10 was off by 0.33 eV on average (98% of their mean size), and too low in each. On the same structures the error was 0.26 eV (77%) in HSE06-D3(BJ), 0.21 eV (62%) in rev-vdW-DF2, 0.19 eV (57%) in RPBE. An apparent activation energy of sticking is only a rough measure of the saddle's energy from the gas. RPBE has no dispersion term, so can put a state that dispersion binds, as it does a large adsorbed molecule, far too high. The methods' agreement is therefore also counted without it. A value “on a cluster” is a hybrid's on the slab, corrected to the named method on a cluster that is cut from it, and so isn't independent of that hybrid's."], "members": [{"member": "at the two atoms of one dimer (bare Ge and bare Ge)", "r²SCAN+rVV10": 1.19, "CCSD(T) on a cluster": 1.31, "HSE06-D3(BJ)": 1.31, "rev-vdW-DF2": 1.22, "RPBE": 1.28, "ωB97M-V": 1.41}, {"member": "at the two atoms of one dimer (bare Si and bare Ge)", "r²SCAN+rVV10": 0.97, "CCSD(T) on a cluster": 1.12, "HSE06-D3(BJ)": 1.09, "rev-vdW-DF2": 0.98, "RPBE": 1.02, "ωB97M-V": 1.19}, {"member": "at the two atoms of one dimer (bare Si and bare Si)", "r²SCAN+rVV10": 0.79, "CCSD(T) on a cluster": 0.99, "HSE06-D3(BJ)": 0.9, "rev-vdW-DF2": 0.77, "RPBE": 0.79, "ωB97M-V on a cluster": 1.03}], "agreement": {"margin": 0.03, "all methods but CCSD(T) on a cluster and RPBE and ωB97M-V on a cluster": {"on_each_member's_sign": {"agree": 3, "disagree": 0}, "on_each_pair's_order": {"agree": 3, "disagree": 0}}, "all methods": {"on_each_member's_sign": {"agree": 3, "disagree": 0}, "on_each_pair's_order": {"agree": 3, "disagree": 0}}, "HSE06-D3(BJ) against r²SCAN+rVV10": {"on_each_member's_sign": {"agree": 3, "disagree": 0}, "on_each_pair's_order": {"agree": 3, "disagree": 0}, "mean_difference": 0.117, "mean_absolute_difference_as_percent_of_the_mean_size": 11.9, "mean_absolute_difference_in_changes_between_members_as_percent_of_their_mean_size": 2.5}, "rev-vdW-DF2 against r²SCAN+rVV10": {"on_each_member's_sign": {"agree": 3, "disagree": 0}, "on_each_pair's_order": {"agree": 3, "disagree": 0}, "mean_difference": 0.00667, "mean_absolute_difference_as_percent_of_the_mean_size": 2.0, "mean_absolute_difference_in_changes_between_members_as_percent_of_their_mean_size": 12.5}, "ωB97M-V against r²SCAN+rVV10": {"on_each_member's_sign": {"agree": 2, "disagree": 0}, "on_each_pair's_order": {"agree": 1, "disagree": 0}, "mean_difference": 0.22, "mean_absolute_difference_as_percent_of_the_mean_size": 20.4, "mean_absolute_difference_in_changes_between_members_as_percent_of_their_mean_size": 0.0}, "CCSD(T) on a cluster against r²SCAN+rVV10": {"on_each_member's_sign": {"agree": 3, "disagree": 0}, "on_each_pair's_order": {"agree": 3, "disagree": 0}, "mean_difference": 0.157, "mean_absolute_difference_as_percent_of_the_mean_size": 15.9, "mean_absolute_difference_in_changes_between_members_as_percent_of_their_mean_size": 20.0}, "RPBE against r²SCAN+rVV10": {"on_each_member's_sign": {"agree": 3, "disagree": 0}, "on_each_pair's_order": {"agree": 3, "disagree": 0}, "mean_difference": 0.0467, "mean_absolute_difference_as_percent_of_the_mean_size": 4.7, "mean_absolute_difference_in_changes_between_members_as_percent_of_their_mean_size": 22.5}}}, {"quantity": "the saddle's energy from the gas, in eV", "methods_and_checks": ["Plane-wave PAW DFT on slabs in the DFT code, with no zero-point terms. A learned potential proposed the structures, r²SCAN+rVV10 converged them, and any other method is a single point on those. This sort of step missed our check against measurements. Against 3 measured activation energies of hydrides' and HCl's sticking on Si(001) and Ge(001), with zero-point terms added and the lowest of our mechanisms for each, r²SCAN+rVV10 was off by 0.33 eV on average (98% of their mean size), and too low in each. On the same structures the error was 0.26 eV (77%) in HSE06-D3(BJ), 0.21 eV (62%) in rev-vdW-DF2, 0.19 eV (57%) in RPBE. An apparent activation energy of sticking is only a rough measure of the saddle's energy from the gas. RPBE has no dispersion term, so can put a state that dispersion binds, as it does a large adsorbed molecule, far too high. The methods' agreement is therefore also counted without it. A value “on a cluster” is a hybrid's on the slab, corrected to the named method on a cluster that is cut from it, and so isn't independent of that hybrid's."], "members": [{"member": "at the two atoms of one dimer (bare Ge and bare Ge)", "r²SCAN+rVV10": 0.03, "CCSD(T) on a cluster": 0.17, "HSE06-D3(BJ)": 0.15, "rev-vdW-DF2": 0.2, "RPBE": 0.6, "ωB97M-V": 0.19}, {"member": "at the two atoms of one dimer (bare Si and bare Ge)", "r²SCAN+rVV10": -0.5, "CCSD(T) on a cluster": -0.34, "HSE06-D3(BJ)": -0.38, "rev-vdW-DF2": -0.34, "RPBE": 0.08, "ωB97M-V": -0.36}, {"member": "at the two atoms of one dimer (bare Si and bare Si)", "r²SCAN+rVV10": -0.62, "CCSD(T) on a cluster": -0.36, "HSE06-D3(BJ)": -0.53, "rev-vdW-DF2": -0.51, "RPBE": -0.13, "ωB97M-V on a cluster": -0.43}], "agreement": {"margin": 0.03, "all methods but CCSD(T) on a cluster and RPBE and ωB97M-V on a cluster": {"on_each_member's_sign": {"agree": 2, "disagree": 0, "too_close_to_tell": 1}, "on_each_pair's_order": {"agree": 3, "disagree": 0}}, "all methods": {"on_each_member's_sign": {"agree": 1, "disagree": 1, "too_close_to_tell": 1}, "on_each_pair's_order": {"agree": 2, "disagree": 0, "too_close_to_tell": 1}}, "HSE06-D3(BJ) against r²SCAN+rVV10": {"on_each_member's_sign": {"agree": 2, "disagree": 0, "too_close_to_tell": 1}, "on_each_pair's_order": {"agree": 3, "disagree": 0}, "mean_difference": 0.11, "mean_absolute_difference_as_percent_of_the_mean_size": 28.7, "mean_absolute_difference_in_changes_between_members_as_percent_of_their_mean_size": 4.6}, "rev-vdW-DF2 against r²SCAN+rVV10": {"on_each_member's_sign": {"agree": 2, "disagree": 0, "too_close_to_tell": 1}, "on_each_pair's_order": {"agree": 3, "disagree": 0}, "mean_difference": 0.147, "mean_absolute_difference_as_percent_of_the_mean_size": 38.3, "mean_absolute_difference_in_changes_between_members_as_percent_of_their_mean_size": 9.2}, "ωB97M-V against r²SCAN+rVV10": {"on_each_member's_sign": {"agree": 1, "disagree": 0, "too_close_to_tell": 1}, "on_each_pair's_order": {"agree": 1, "disagree": 0}, "mean_difference": 0.15, "mean_absolute_difference_as_percent_of_the_mean_size": 56.6, "mean_absolute_difference_in_changes_between_members_as_percent_of_their_mean_size": 3.8}, "CCSD(T) on a cluster against r²SCAN+rVV10": {"on_each_member's_sign": {"agree": 2, "disagree": 0, "too_close_to_tell": 1}, "on_each_pair's_order": {"agree": 2, "disagree": 0, "too_close_to_tell": 1}, "mean_difference": 0.187, "mean_absolute_difference_as_percent_of_the_mean_size": 48.7, "mean_absolute_difference_in_changes_between_members_as_percent_of_their_mean_size": 18.5}, "RPBE against r²SCAN+rVV10": {"on_each_member's_sign": {"agree": 1, "disagree": 1, "too_close_to_tell": 1}, "on_each_pair's_order": {"agree": 3, "disagree": 0}, "mean_difference": 0.547, "mean_absolute_difference_as_percent_of_the_mean_size": 142.6, "mean_absolute_difference_in_changes_between_members_as_percent_of_their_mean_size": 13.8}}}, {"quantity": "the adsorption energy, in eV", "methods_and_checks": ["Plane-wave PAW DFT on slabs in the DFT code, with no zero-point terms. A learned potential proposed the structures, r²SCAN+rVV10 converged them, and any other method is a single point on those. This sort of step missed our check against measurements. Against 3 measured activation energies of hydrides' and HCl's sticking on Si(001) and Ge(001), with zero-point terms added and the lowest of our mechanisms for each, r²SCAN+rVV10 was off by 0.33 eV on average (98% of their mean size), and too low in each. On the same structures the error was 0.26 eV (77%) in HSE06-D3(BJ), 0.21 eV (62%) in rev-vdW-DF2, 0.19 eV (57%) in RPBE. An apparent activation energy of sticking is only a rough measure of the saddle's energy from the gas. RPBE has no dispersion term, so can put a state that dispersion binds, as it does a large adsorbed molecule, far too high. The methods' agreement is therefore also counted without it. A value “on a cluster” is a hybrid's on the slab, corrected to the named method on a cluster that is cut from it, and so isn't independent of that hybrid's."], "members": [{"member": "at the two atoms of one dimer (bare Ge and bare Ge)", "r²SCAN+rVV10": -1.16, "CCSD(T) on a cluster": -1.14, "HSE06-D3(BJ)": -1.16, "rev-vdW-DF2": -1.02, "RPBE": -0.68, "ωB97M-V": -1.23}, {"member": "at the two atoms of one dimer (bare Si and bare Ge)", "r²SCAN+rVV10": -1.46, "CCSD(T) on a cluster": -1.46, "HSE06-D3(BJ)": -1.46, "rev-vdW-DF2": -1.32, "RPBE": -0.94, "ωB97M-V": -1.55}, {"member": "at the two atoms of one dimer (bare Si and bare Si)", "r²SCAN+rVV10": -1.41, "CCSD(T) on a cluster": -1.35, "HSE06-D3(BJ)": -1.43, "rev-vdW-DF2": -1.28, "RPBE": -0.92, "ωB97M-V on a cluster": -1.47}], "agreement": {"margin": 0.03, "all methods but CCSD(T) on a cluster and RPBE and ωB97M-V on a cluster": {"on_each_member's_sign": {"agree": 3, "disagree": 0}, "on_each_pair's_order": {"agree": 2, "disagree": 0, "too_close_to_tell": 1}}, "all methods": {"on_each_member's_sign": {"agree": 3, "disagree": 0}, "on_each_pair's_order": {"agree": 2, "disagree": 0, "too_close_to_tell": 1}}, "HSE06-D3(BJ) against r²SCAN+rVV10": {"on_each_member's_sign": {"agree": 3, "disagree": 0}, "on_each_pair's_order": {"agree": 2, "disagree": 0, "too_close_to_tell": 1}, "mean_difference": -0.00667, "mean_absolute_difference_as_percent_of_the_mean_size": 0.5, "mean_absolute_difference_in_changes_between_members_as_percent_of_their_mean_size": 6.7}, "rev-vdW-DF2 against r²SCAN+rVV10": {"on_each_member's_sign": {"agree": 3, "disagree": 0}, "on_each_pair's_order": {"agree": 3, "disagree": 0}, "mean_difference": 0.137, "mean_absolute_difference_as_percent_of_the_mean_size": 10.2, "mean_absolute_difference_in_changes_between_members_as_percent_of_their_mean_size": 3.3}, "ωB97M-V against r²SCAN+rVV10": {"on_each_member's_sign": {"agree": 2, "disagree": 0}, "on_each_pair's_order": {"agree": 1, "disagree": 0}, "mean_difference": -0.08, "mean_absolute_difference_as_percent_of_the_mean_size": 6.1, "mean_absolute_difference_in_changes_between_members_as_percent_of_their_mean_size": 6.7}, "CCSD(T) on a cluster against r²SCAN+rVV10": {"on_each_member's_sign": {"agree": 3, "disagree": 0}, "on_each_pair's_order": {"agree": 3, "disagree": 0}, "mean_difference": 0.0267, "mean_absolute_difference_as_percent_of_the_mean_size": 2.0, "mean_absolute_difference_in_changes_between_members_as_percent_of_their_mean_size": 20.0}, "RPBE against r²SCAN+rVV10": {"on_each_member's_sign": {"agree": 3, "disagree": 0}, "on_each_pair's_order": {"agree": 2, "disagree": 0, "too_close_to_tell": 1}, "mean_difference": 0.497, "mean_absolute_difference_as_percent_of_the_mean_size": 37.0, "mean_absolute_difference_in_changes_between_members_as_percent_of_their_mean_size": 13.3}}}, {"quantity": "the reaction energy, in eV", "methods_and_checks": ["Plane-wave PAW DFT on slabs in the DFT code, with no zero-point terms. A learned potential proposed the structures, r²SCAN+rVV10 converged them, and any other method is a single point on those. This sort of step missed our check against measurements. Against 3 measured activation energies of hydrides' and HCl's sticking on Si(001) and Ge(001), with zero-point terms added and the lowest of our mechanisms for each, r²SCAN+rVV10 was off by 0.33 eV on average (98% of their mean size), and too low in each. On the same structures the error was 0.26 eV (77%) in HSE06-D3(BJ), 0.21 eV (62%) in rev-vdW-DF2, 0.19 eV (57%) in RPBE. An apparent activation energy of sticking is only a rough measure of the saddle's energy from the gas. RPBE has no dispersion term, so can put a state that dispersion binds, as it does a large adsorbed molecule, far too high. The methods' agreement is therefore also counted without it. A value “on a cluster” is a hybrid's on the slab, corrected to the named method on a cluster that is cut from it, and so isn't independent of that hybrid's."], "members": [{"member": "at the two atoms of one dimer (bare Ge and bare Ge)", "r²SCAN+rVV10": -1.31, "HSE06-D3(BJ)": -1.24, "rev-vdW-DF2": -0.99, "RPBE": -0.66, "ωB97M-V": -1.4}, {"member": "at the two atoms of one dimer (bare Si and bare Ge)", "r²SCAN+rVV10": -2.09, "CCSD(T) on a cluster": -2.12, "HSE06-D3(BJ)": -2.01, "rev-vdW-DF2": -1.78, "RPBE": -1.41, "ωB97M-V": -2.21}, {"member": "at the two atoms of one dimer (bare Si and bare Si)", "r²SCAN+rVV10": -2.45, "CCSD(T) on a cluster": -2.39, "HSE06-D3(BJ)": -2.36, "rev-vdW-DF2": -2.2, "RPBE": -1.85, "ωB97M-V on a cluster": -2.5}], "agreement": {"margin": 0.03, "all methods but RPBE and CCSD(T) on a cluster and ωB97M-V on a cluster": {"on_each_member's_sign": {"agree": 3, "disagree": 0}, "on_each_pair's_order": {"agree": 3, "disagree": 0}}, "all methods": {"on_each_member's_sign": {"agree": 3, "disagree": 0}, "on_each_pair's_order": {"agree": 3, "disagree": 0}}, "HSE06-D3(BJ) against r²SCAN+rVV10": {"on_each_member's_sign": {"agree": 3, "disagree": 0}, "on_each_pair's_order": {"agree": 3, "disagree": 0}, "mean_difference": 0.08, "mean_absolute_difference_as_percent_of_the_mean_size": 4.1, "mean_absolute_difference_in_changes_between_members_as_percent_of_their_mean_size": 1.8}, "rev-vdW-DF2 against r²SCAN+rVV10": {"on_each_member's_sign": {"agree": 3, "disagree": 0}, "on_each_pair's_order": {"agree": 3, "disagree": 0}, "mean_difference": 0.293, "mean_absolute_difference_as_percent_of_the_mean_size": 15.0, "mean_absolute_difference_in_changes_between_members_as_percent_of_their_mean_size": 6.1}, "ωB97M-V against r²SCAN+rVV10": {"on_each_member's_sign": {"agree": 2, "disagree": 0}, "on_each_pair's_order": {"agree": 1, "disagree": 0}, "mean_difference": -0.105, "mean_absolute_difference_as_percent_of_the_mean_size": 6.2, "mean_absolute_difference_in_changes_between_members_as_percent_of_their_mean_size": 3.8}, "RPBE against r²SCAN+rVV10": {"on_each_member's_sign": {"agree": 3, "disagree": 0}, "on_each_pair's_order": {"agree": 3, "disagree": 0}, "mean_difference": 0.643, "mean_absolute_difference_as_percent_of_the_mean_size": 33.0, "mean_absolute_difference_in_changes_between_members_as_percent_of_their_mean_size": 7.0}, "CCSD(T) on a cluster against r²SCAN+rVV10": {"on_each_member's_sign": {"agree": 2, "disagree": 0}, "on_each_pair's_order": {"agree": 1, "disagree": 0}, "mean_difference": 0.015, "mean_absolute_difference_as_percent_of_the_mean_size": 2.0, "mean_absolute_difference_in_changes_between_members_as_percent_of_their_mean_size": 25.0}}}]}